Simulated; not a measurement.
{"formula": "Ti3Fe2Be", "space_group": "P4/mmm", "property": "electric field gradients and quadrupole couplings", "method": {"name": "r²SCAN", "program": "dft", "known_error": "In our tests on 74 crystals, 83 quadrupole couplings of various elements lay typically 10% from the measured ones, and within 25% four times in five, though small ones can be far off."}, "notes": ["The gradients are for atoms at rest. Vzz is the tensor's principal value of largest size. A coupling is the size of eQVzz/h, for the isotope's tabulated quadrupole moment Q (Stone, IAEA, INDC(NDS)-0833, 2021). A site's number counts its element's sites in the structure's order.", "The remaining notes are on the crystal's structure and ground state.", "r²SCAN puts the magnetic metals Cr, Fe and Co too low in energy beside many of their compounds, so one that has been made can seem unstable, most of all where that element is among its competing phases."], "caution": "Some of these results are doubtful; see the notes after them.", "values": {"sites": {"Ti1": {"Vzz_1e21_V_per_m2": -0.11, "asymmetry": 0.0, "Vzz_axis": "along c", "isotope": "49Ti", "quadrupole_coupling_size_MHz": 0.633, "highest_NQR_line_MHz": 0.136}, "Ti2": {"Vzz_1e21_V_per_m2": -0.32, "asymmetry": 0.0, "Vzz_axis": "along c", "isotope": "49Ti", "quadrupole_coupling_size_MHz": 1.91, "highest_NQR_line_MHz": 0.409}, "Fe": {"Vzz_1e21_V_per_m2": -0.26, "asymmetry": 0.0}, "Be": {"Vzz_1e21_V_per_m2": 0.11, "asymmetry": 0.0, "isotope": "9Be", "quadrupole_coupling_size_MHz": 0.141, "highest_NQR_line_MHz": 0.071}}}, "structure": {"cell": {"a": 2.944, "c": 8.749}, "sites": [["Ti", "1a", 0, 0, 0], ["Ti", "2g", 0, 0, 0.3341], ["Fe", "2h", 0.5, 0.5, 0.1689], ["Be", "1d", 0.5, 0.5, 0.5]], "relaxed_in": "r²SCAN", "starting_structure": "a calculated one from the Alexandria database"}, "ground_state": {"method": "r²SCAN", "program": "dft", "energy_above_hull_meV_per_atom": 6, "magnetic_order": "none"}, "notes_on_the_results": {"notes": ["At Fe and Be, a coarser mesh of k-points may change the gradient by up to a quarter, or by 0.04 × 10²¹ V/m² where it is small."]}, "run_times": {"this_property": ["r²SCAN single point with electric field gradients (6 atoms, 5,292 k-points): 11 s on 16 vCPUs (Intel Xeon).", "r²SCAN single point with electric field gradients (6 atoms, 2,250 k-points): 27 s on 4 vCPUs (Intel Xeon).", "Together these used 4.7 vCPU-minutes."]}}